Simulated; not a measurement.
{"film": "amorphous In–Ga oxide (In:Ga = 1:5)", "defect": "an oxygen vacancy", "method": "Plane-wave PAW DFT in VASP 6.6.1, with the potentials In_d, Ga_d_GW, Zn, O and H, at 450 eV, in a periodic amorphous cell of about 72 metal atoms, made self-consistent at the one k-point (¼, ¼, ¼). Each run begins with a rough one in PBEsol, which in a charged cell gives a BRMIX warning, as it starts from neutral atoms. Every run is a single point at a structure that r²SCAN relaxed in our DFT code, in a cell that a learned potential had quenched. A defect's structure is a minimum from a search about one site. It needn't be the lowest there, nor its charge the stable one. The cell has one defect for about 100 O, and a uniform background cancels any charge. Its O are matched to the perfect film's by the least movement, which also names any vacant site, and a distance from the defect is from the nearest of that site and its H. r²SCAN and LAK are meta-GGAs, and HSE06 is a screened hybrid. A shift is a core electron's binding energy, as XPS sees it, less its element's mean in the perfect cell. An initial-state shift has no hole, and is that of the depth of r²SCAN's 1s level, for the metals too. A shift with the hole comes from the cost in total energy of taking an electron from one atom's O 1s, In 3d, Ga 2p or Zn 2p shell and out of the cell, while the valence electrons relax, without spin, and the atoms and the other core electrons are held. That cost less the 1s level's depth is set against its mean over eight O, or two atoms of that metal, drawn at random from the perfect cell, and the difference is added to the initial-state shift. A defect's cell is aligned with the perfect one on the levels of the half of the atoms that lie furthest from the defect. The atoms described are any hydroxyl's O, the nearest metal to any H on metal and, where electrons are trapped, the nearby metal or pair of metals whose spheres gain most s electrons in r²SCAN. Beside an H, those must also match the metals that hold the electrons in our DFT code. If that leaves no O or no metal, the most changed one is added, which is that within 4 Å whose 1s level the defect moves most, up or down. In, Ga and Zn count as bonded to O within 2.65, 2.35 and 2.5 Å, and to H within 2.45, 2.2 and 2.25, and H to O within 1.3.", "film's_making": "The film is modelled by 8 cubic, periodic and stoichiometric cells of 180 atoms, with no surface and no hydrogen of their own. A learned potential cooled each from a melt, at 10 K/ps from 1,900 to 700 K, at no pressure. r²SCAN relaxed the cells to zero pressure, though a cube keeps a shear stress of about 1 GPa, and aged them: it put a vacancy (neutral, and +2) or a proton at each O, or a hydride beside each metal atom, relaxed, undid that and relaxed again, and kept any form that was over 0.04 eV lower with no O–O or metal–metal bond. A wider search can still find lower ones. A sputtered or ALD film isn't made so, and its structure may differ.", "known_errors": "An initial-state shift can have the wrong sign beside a defect: in our first 450 or so defects, r²SCAN's hole added 0.4 to 1.0 eV at a hydroxyl, and took 0.3 to 1.0 eV from a metal with trapped electrons, 0.2 ± 0.1 from a hydride's metal and 0.1 ± 0.2 from an O beside a vacancy. Beside a charged defect that was alone, with no free carriers, the shifts would be roughly 0.2 eV higher for each positive charge and lower for each negative one, which can be 100% of them, and that isn't added. The few drawn atoms leave the zero of the shifts with a hole unsure by about 0.04 eV, or 8% of a shift of 0.5 eV. In five defects' cells, a cutoff of 600 eV or four k-points moved r²SCAN's shifts by at most 0.01 eV, or 2% of their mean size. Between gases, such shifts were within about 5% of those of PySCF with all electrons, though each metal had only two or three gases. No larger cell was tried, and no second code has repeated a film.", "lab_check": "Against hydroxyls' measured O 1s shifts in eight crystalline hydroxides and oxyhydroxides, r²SCAN's were 14% (0.16 eV) off on average, mostly too small, which passes our bar of 25%. LAK's and HSE06's were 12% off. In amorphous InGaZnO₄, ZnGa₂O₄ and ZnAl₂O₄, seven separations of O 1s from a metal's line, less the same in that metal's own oxide, were 92% (0.23 eV) off in r²SCAN, which misses that bar, though the sources themselves scatter by 0.1 to 0.3 eV. The shifts of metal–metal bonds in GaSe and InSe had the right sign and were 33% too small, but are too few for a test. No shift at a vacancy or a hydride was checked.", "series": "XPS shifts: oxygen vacancies in amorphous In–Ga oxide (In:Ga = 1:5)", "cell": {"name": "cell 8, site 93", "atoms_with_no_defect": "In12 Ga60 O108", "side_Å": 12.98, "film's_density_g/cm³": 5.5}, "charge": "+2", "metals_about_the_vacant_site_in_the_perfect_film": "InGa2", "atoms_within_4_Å_of_the_defect_or_described_below,_by_their_numbers_in_this_cell,_xyz_in_Å": "the vacant site: 0.00 0.00 0.00; O 174: -1.58 0.83 -1.19; O 148: 2.03 -0.07 -1.18; Ga 64: -2.13 0.84 0.59; O 72: -0.24 -2.29 0.71; O 105: 1.00 0.18 2.29; Ga 16: 1.79 1.67 -0.72; In 2: 1.46 -2.13 -0.43; O 153: -1.95 -0.50 1.77; O 162: -1.24 2.24 1.39; O 90: 1.41 2.41 0.95; In 9: -0.32 -1.52 2.62; Ga 39: -2.02 -0.70 -2.26; Ga 22: 0.27 1.93 2.47; O 137: 0.57 2.61 -1.80; O 127: -0.35 -1.09 -3.02; Ga 40: 2.80 -0.12 1.88; Ga 33: -1.26 2.47 -2.02; O 85: 2.74 -1.83 1.18; Ga 53: -1.24 -3.44 -0.33; O 159: -3.61 -0.77 -1.05; O 80: -2.20 -2.61 -1.81; O 168: 0.29 -3.67 -1.43", "about_this_form": ["The film doesn't go back once this defect is undone, so its changes include a lasting rearrangement."], "atoms": [{"line": "O 1s of atom 80", "is": "the most changed O within 4 Å", "neighbours_(and_how_many_O_each_metal_has)": "Ga at 1.95 Å (4 O), Ga at 1.98 Å (5 O), Ga at 2.01 Å (5 O), Ga at 2.27 Å (5 O)", "from_the_defect_Å": 3.87, "in_the_perfect_film": "Ga at 1.91 Å (5 O), Ga at 1.93 Å (5 O), Ga at 1.94 Å (5 O)", "moved_from_there_Å": 0.68, "initial-state_shift_in_r²SCAN_eV": 0.11, "of_which_the_change_from_the_perfect_film_eV": 0.82, "shift_with_the_hole_eV": {"r²SCAN": -0.05, "LAK": -0.07, "HSE06": -0.04}}, {"line": "Ga 2p of atom 16", "is": "the most changed metal within 4 Å", "neighbours": "O at 1.82, 1.86, 1.88 and 1.97 Å; nearest metal Ga at 2.75 Å", "from_the_defect_Å": 2.55, "in_the_perfect_film": "O at 1.84, 1.85, 1.87 and 1.91 Å; nearest metal In at 3.04 Å", "moved_from_there_Å": 0.76, "initial-state_shift_in_r²SCAN_eV": 0.6, "of_which_the_change_from_the_perfect_film_eV": 0.59, "shift_with_the_hole_eV": {"r²SCAN": 0.6, "LAK": 0.58, "HSE06": 0.63}}], "other_atoms_within_4_Å": {"columns": "the atom (and its neighbours), its distance from the defect in Å, its initial-state shift in r²SCAN, and the change in that from the perfect film, in eV", "rows": ["O 174 (Ga3) 2.15 0.76 0.59", "O 148 (InGa2) 2.34 0.61 0.62", "Ga 64 (4 O, was 5 O) 2.36 0.18 0.19", "O 72 (In2Ga, was InGa2) 2.41 -0.04 -0.41", "O 105 (InGa2) 2.51 0.09 -0.12", "In 2 (5 O) 2.62 0.14 -0.09", "O 153 (InGa2) 2.68 0.04 -0.13", "O 162 (Ga3) 2.91 0.21 -0.05", "O 90 (Ga3) 2.95 -0.04 0.13", "In 9 (5 O, was 4 O) 3.05 -0.16 -0.50", "Ga 39 (5 O) 3.11 0.18 0.27", "Ga 22 (5 O) 3.14 0.01 -0.01", "O 137 (Ga3) 3.22 0.31 0.27", "O 127 (InGa2) 3.23 -0.14 0.21", "Ga 40 (4 O) 3.38 -0.01 -0.10", "Ga 33 (4 O, was 5 O) 3.43 0.39 0.41", "O 85 (InGa2) 3.50 -0.02 -0.46", "Ga 53 (4 O) 3.68 -0.03 -0.24", "O 159 (Ga3) 3.84 -0.19 0.21", "O 168 (InGa2) 3.95 -0.05 -0.69"]}, "initial-state_shifts_in_r²SCAN_of_the_cell's_107_O": {"mean_change_from_the_perfect_film_of_the_13_within_4_Å_eV": 0.08, "greatest_eV": {"here": 0.88, "at_the_same_sites_in_the_perfect_film": 0.89}, "number_over_+0.8_eV": {"here": 2, "at_the_same_sites_in_the_perfect_film": 1}}, "rough_addition_to_the_shifts_beside_the_defect_if_it_were_alone,_with_no_background_or_free_carriers,_as_a_point_charge_in_the_film's_calculated_static_permittivity_eV": 0.44, "mean_seconds_for_one_hole_on_16_vCPUs,_with_the_last_two_starting_from_r²SCAN's_orbitals": {"the start in PBEsol": 215, "r²SCAN": 313, "LAK": 364, "HSE06": 2474}, "run_times": ["r²SCAN ground state, with core levels and field gradients, in VASP, 2 runs (179 to 180 atoms): 541 to 735 s each on 16 vCPUs (AMD EPYC, Intel Xeon).", "single points with a core hole in r²SCAN, then LAK, then HSE06, in VASP, 2 runs (179 atoms): 3,141 to 3,595 s each on 16 vCPUs (AMD EPYC).", "LAK ground state, with core levels and field gradients, in VASP (179 atoms): 872 s on 16 vCPUs (AMD EPYC).", "HSE06 ground state, with core levels and field gradients, in VASP (179 atoms): 2,860 s on 16 vCPUs (AMD EPYC)."]}